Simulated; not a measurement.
{"material": "amorphous SiO₂", "defect": "Rh in place of Si", "method": "These results are calculated by density functional theory, in the hybrid HSE06 unless a key names another functional. The film is modelled by 6 periodic cells, with no surface, which were chosen from 12 for a low energy, a wide gap and few dangling bonds. First the learned potential PET-MAD-S 1.6 quenched them from the melt at about 80 K/ps, with springs to keep hot anions from pairing. r²SCAN then aged each by keeping whichever of over 100 local disturbances lowered it, and r²SCAN+rVV10 relaxed it to zero stress. Plain r²SCAN then relaxed its atoms once more. Each site is a random Si atom of a cell. The film only relaxes about the defect, and isn't melted or annealed with it, so an impurity that was there during growth may be bonded otherwise. Our plane-wave PAW DFT code relaxed each charge at fixed volume and spin, first in r²SCAN (500 eV) from distorted starts and from the neighbouring charges' structures, and then in HSE06 (450 eV) from the best of those, at the k-point (¼, ¼, ¼), with Γ too for the band edges. Spin–orbit coupling and zero-point motion are left out. Charged cells have Kumagai and Oba's correction, and vertical levels that of Gake et al., both in our own code, with the film's dielectric constants from perturbation theory in r²SCAN, at Γ in one to three of its cells.", "known_error": "In our tests, mostly on vacancies, H and main-group guests in oxides and nitrides, a site's thermodynamic level in HSE06 moved by 0.05 eV in VASP at the same structures (root mean square), by 0.2 in a cell four times as large, and by 0.2 with 60% more starts, which moved a mean of six sites by 0.1. Most hardly moved, and a few by 1 eV or more. Those starts moved HSE06's vertical levels by 0.4 eV, and formation energies in both HSE06 and r²SCAN by 0.2, apart from two sites in Si₃N₄. Where we compared them, HSE06's gaps of such cells lay from about 1.5 eV under measured ones (SiO₂ and AlN) to about 1 over (Nb₂O₅), so whether a level near an edge is in a real film's gap isn't settled.", "check_against_measurements": "In HSE06, eleven vertical levels in amorphous oxides were 0.9 eV from measured absorption, photoemission and detrapping energies (root mean square), which misses our bar of 0.6, though an absorption also has the attraction that these leave out. The error in a change was 1.2 eV, against 2.1 for predicting none. HSE06's thermodynamic levels in two silicate glasses failed against redox potentials in melts: under 80% of pairs were in order, and changes were worse than predicting none. A melt compensates each charge and these cells don't, and the errors follow the defect's charge, by about 1 eV for each unit.", "warnings": ["Some of these results are doubtful; see the notes after them."], "definitions": "A level is the Fermi level at which two relaxed charges are equal in energy, whatever barrier lies between them. A vertical level keeps the atoms of its first charge, and has no attraction between electron and hole. Each method's edges are its own highest filled and lowest empty levels of the same cell with nothing added. They can be tail states, and they and the film's own traps can lie on the miscoordinated atoms that a fast quench leaves. U is the level at which a charge gains an electron less that at which it loses one. It is given only at sites where every carrier is on or beside the defect, and the spin on the Rh changes in both steps with no bond between anions made or broken, so its mean needn't be the difference of the mean levels. A carrier counts as spread if under about half of it lies in a sphere of 15 atoms' volume. So small a cell can't hold a shallow, hydrogen-like state. A state with no unpaired electron is spin-restricted. Each method has its own state of each charge, which is the lowest that it found, except that one with a spread carrier has to be 0.7 eV lower to count, and one with a carrier trapped elsewhere 0.5 eV. Charges that weren't tried can be lower, as the film itself can trap further carriers. A bond is any contact within 0.45 Å of the covalent radii's sum that no third atom bridges at over 80°. Formation energies have the Fermi level at the method's own valence edge, and exchange atoms with fcc Rh and Si. They leave out what the glass itself gained, where undoing the defect shows a gain. If the Rh held all the change, its formal valence would be the charge plus 4. An atom's spin or share is that in its Voronoi cell.", "charges_tried": ["+1", "0", "−1", "−2"], "charges_left_out_as_too_large_for_the_cell": ["−3"], "site": "5 of 6", "place_angstrom": [-0.37, 5.43, 8.9], "bonds_of_the_Si_that_was_there_in_r2scan": "O at 1.63, O at 1.63, O at 1.64, O at 1.64 Å", "the_host_cells_atoms_by_number_of_bonds_in_r2scan": {"O": {"2": 72}, "Si": {"4": 36}}, "structure_before_relaxing_made_from_the_r2scan_host": {"lattice_angstrom": [[11.877, -0.06, -0.297], [-0.068, 11.385, -0.465], [-0.317, -0.476, 11.243]], "positions_angstrom": {"O1": [5.76, 6.25, 10.24], "O2": [6.48, -0.36, 7.38], "O3": [9.84, 4.15, 0.96], "O4": [4.8, 6.81, 7.69], "O5": [5.25, 3.54, -0.12], "O6": [11.4, 9.49, 7.95], "O7": [1.22, 1.02, 10.57], "O8": [0.94, 4.47, 8.99], "O9": [3.06, 2.71, 9.34], "O10": [4.76, 6.53, 3.7], "O11": [6.75, 5.13, 1.15], "O12": [8.39, 1.08, 6.36], "O13": [3.46, 5.29, 9.33], "O14": [11.2, 0.19, 5.59], "O15": [4.84, 10.05, 8.8], "O16": [8.43, 9.53, -0.23], "O17": [0.31, 7.93, 6.27], "O18": [10.52, 5.15, 7.31], "O19": [1.69, 4.62, 3.09], "O20": [1.73, 10.85, 5.32], "O21": [11.64, 9.66, 3.37], "O22": [7.74, 4.56, 10.16], "O23": [7.79, 10.16, 4.8], "O24": [3.38, 1.71, 6.04], "O25": [1.14, 8.69, 1.66], "O26": [3.09, -0.08, 7.99], "O27": [7.16, 10.96, 9.42], "O28": [11.54, 10.78, 1.01], "O29": [11.13, 3.67, 3.34], "O30": [5.88, 9.14, 3.41], "O31": [1.48, 3.14, 5.09], "O32": [8.21, 7.13, 0.59], "O33": [2.55, 6.49, 1.58], "O34": [5.38, 1.32, 9.15], "O35": [4.0, 4.14, 4.92], "O36": [0.9, 0.68, 3.74], "O37": [10.39, 8.42, 1.27], "O38": [9.08, 2.22, 2.79], "O39": [0.43, 2.06, 1.6], "O40": [10.5, 5.2, 9.89], "O41": [5.85, 4.47, 8.34], "O42": [8.43, 3.48, 5.41], "O43": [0.14, 6.98, 8.76], "O44": [8.76, 6.06, 5.4], "O45": [2.18, 11.55, 1.0], "O46": [9.72, 10.61, 9.69], "O47": [0.37, 5.49, 5.24], "O48": [2.37, 10.06, 9.78], "O49": [11.27, 2.87, 10.47], "O50": [2.61, 6.65, 6.09], "O51": [4.87, 4.12, 2.52], "O52": [2.78, 4.05, 7.15], "O53": [8.74, 4.79, 3.16], "O54": [9.83, 7.63, 7.18], "O55": [2.08, 3.88, 0.6], "O56": [8.58, 0.67, 0.89], "O57": [3.46, 8.61, 2.96], "O58": [8.94, 10.24, 7.17], "O59": [8.21, 9.15, 2.38], "O60": [2.93, 8.65, 7.65], "O61": [7.23, 0.16, 3.11], "O62": [4.5, 8.36, 5.51], "O63": [6.49, 4.88, 4.53], "O64": [12.04, 5.45, 0.88], "O65": [10.86, 0.6, 8.24], "O66": [10.53, 2.55, 6.63], "O67": [8.22, 3.13, 7.99], "O68": [8.02, 5.79, 7.86], "O69": [1.38, 7.4, 3.87], "O70": [1.12, 1.52, 7.31], "O71": [4.06, 1.26, -0.15], "O72": [6.72, 2.42, 1.75], "Si73": [2.38, 0.64, 6.76], "Si74": [1.17, 6.89, 5.38], "Si75": [8.08, 4.83, 4.62], "Si76": [5.0, 4.93, 3.92], "Si77": [8.91, 2.57, 6.63], "Si78": [0.38, 11.02, 4.43], "Si79": [1.68, 5.13, 1.58], "Si80": [2.34, -0.01, 11.17], "Si81": [4.96, 5.73, 8.9], "Si82": [11.41, 1.22, 6.86], "Si83": [0.97, 2.71, 0.21], "Si84": [2.16, 7.78, 2.51], "Si85": [0.64, 4.23, 4.26], "Si86": [2.52, 4.12, 8.73], "Si87": [3.27, 9.99, 8.44], "Si88": [7.87, 1.35, 2.16], "Si89": [11.62, 9.34, 1.76], "Si90": [11.41, 7.98, 7.39], "Si91": [5.91, 3.77, 1.33], "Si92": [10.19, 10.55, 8.15], "Si93": [8.62, 11.03, -0.79], "Si94": [7.47, 4.44, 8.57], "Si95": [5.99, -0.18, 8.91], "Si96": [4.7, 8.15, 3.91], "Si97": [9.28, 6.15, 6.92], "Si98": [3.75, 7.59, 6.74], "Si99": [9.73, 3.69, 2.53], "Si100": [0.83, 0.6, 2.14], "Si101": [4.27, 1.99, 10.14], "Si102": [7.25, 6.03, -0.09], "Si103": [7.87, 10.96, 6.2], "Si104": [8.8, 8.56, 1.0], "Si105": [10.65, 4.21, 11.17], "Si106": [7.23, 10.04, 3.3], "Si107": [2.95, 3.27, 5.77], "Rh108": [-0.37, 5.43, 8.9]}}, "gap_in_hse06_ev": 7.45, "gap_in_r2scan_ev": 6.3, "levels": [{"charges": "+1/0", "above_valence_edge_in_hse06_ev": 1.24, "below_conduction_edge_in_hse06_ev": 6.2, "above_valence_edge_in_r2scan_ev": 0.82}, {"charges": "0/−1", "above_valence_edge_in_hse06_ev": 3.18, "below_conduction_edge_in_hse06_ev": 4.27, "above_valence_edge_in_r2scan_ev": 2.58}, {"charges": "−1/−2", "above_valence_edge_in_hse06_ev": 5.3, "below_conduction_edge_in_hse06_ev": 2.15, "above_valence_edge_in_r2scan_ev": 4.54}], "vertical_levels": [{"from_charge": "+1", "to_charge": "0", "above_valence_edge_in_hse06_ev": 2.17, "below_conduction_edge_in_hse06_ev": 5.28}, {"from_charge": "0", "to_charge": "+1", "above_valence_edge_in_hse06_ev": 0.36, "below_conduction_edge_in_hse06_ev": 7.09}, {"from_charge": "0", "to_charge": "−1", "above_valence_edge_in_hse06_ev": 4.56, "below_conduction_edge_in_hse06_ev": 2.89}, {"from_charge": "−1", "to_charge": "0", "above_valence_edge_in_hse06_ev": 2.09, "below_conduction_edge_in_hse06_ev": 5.36}, {"from_charge": "−1", "to_charge": "−2", "above_valence_edge_in_hse06_ev": 6.94, "below_conduction_edge_in_hse06_ev": 0.51}, {"from_charge": "−2", "to_charge": "−1", "above_valence_edge_in_hse06_ev": 3.87, "below_conduction_edge_in_hse06_ev": 3.58}], "u_by_charge_in_hse06_ev": {"0": 1.93, "−1": 2.12}, "states_in_hse06": [{"charge": "+1", "unpaired_electrons": 2, "carriers": "on or beside the defect", "lowest_of_the_charges_tried_at_fermi_levels": "below 1.24 eV", "formation_energy_in_r2scan_ev": 8.26, "correction_included_in_hse06_ev": 0.55, "bonds_of_the_added_Rh": "O at 1.80, O at 1.83, O at 1.87, O at 1.90, O at 2.48 Å", "atoms_with_most_spin": [{"atom": "Rh108", "spin": 1.08}, {"atom": "O8", "spin": 0.44, "from_the_added_atom_angstrom": 1.8, "bonds": "Si at 1.67, Rh at 1.83 Å"}, {"atom": "O18", "spin": 0.28, "from_the_added_atom_angstrom": 1.8, "bonds": "Si at 1.67, Rh at 1.80 Å"}], "other_minima": [{"uncorrected_energy_over_this_in_hse06_ev": 0.09, "unpaired_electrons": 0}, {"uncorrected_energy_over_this_in_hse06_ev": 0.43, "unpaired_electrons": 4}], "unpaired_electrons_tried_in_either_method": [0, 2, 4], "starts": {"HSE06": 9, "r²SCAN": 16}, "largest_force_ev_per_angstrom": 0.025, "relaxed_positions_of_atoms_that_moved_over_0.15_angstrom": {"O4": [4.7, 6.86, 7.82], "O6": [11.29, 9.23, 8.09], "O8": [1.05, 4.21, 9.03], "O9": [3.24, 2.59, 9.26], "O10": [5.0, 6.47, 3.75], "O12": [8.55, 1.16, 6.53], "O14": [11.21, 0.51, 5.55], "O16": [8.6, 9.51, -0.16], "O18": [10.05, 5.15, 6.89], "O19": [1.47, 4.69, 2.96], "O21": [11.58, 9.78, 3.47], "O23": [7.89, 10.32, 4.79], "O25": [1.17, 8.79, 1.8], "O27": [7.18, 10.68, 9.37], "O34": [5.54, 1.21, 9.21], "O37": [10.43, 8.39, 1.43], "O40": [10.18, 4.86, 9.61], "O42": [8.61, 3.5, 5.42], "O43": [-0.18, 6.68, 8.65], "O44": [8.18, 6.11, 5.33], "O51": [4.71, 4.14, 2.4], "O54": [9.67, 7.66, 6.92], "O56": [8.43, 0.69, 0.82], "O57": [3.54, 8.47, 2.99], "O63": [6.44, 4.39, 4.35], "O64": [11.98, 5.49, 0.54], "O65": [11.09, 0.41, 8.23], "O66": [10.59, 2.67, 7.07], "O67": [8.15, 3.3, 8.01], "O68": [7.86, 5.97, 7.95], "Si75": [7.99, 4.7, 4.54], "Si77": [8.94, 2.68, 6.75], "Si79": [1.57, 5.18, 1.44], "Si86": [2.68, 3.98, 8.71], "Si90": [11.23, 7.84, 7.31], "Si94": [7.39, 4.57, 8.64], "Si97": [8.86, 6.31, 6.76], "Si101": [4.41, 1.89, 10.14], "Si105": [10.59, 4.07, 11.03], "Rh108": [-0.54, 4.86, 8.4]}}, {"charge": "0", "unpaired_electrons": 1, "carriers": "on or beside the defect", "lowest_of_the_charges_tried_at_fermi_levels": "above 1.24 eV and below 3.18 eV", "formation_energy_in_r2scan_ev": 9.08, "bonds_of_the_added_Rh": "O at 1.88, O at 1.88, O at 1.89, O at 1.90 Å", "atoms_with_most_spin": [{"atom": "Rh108", "spin": 0.66}, {"atom": "O8", "spin": 0.19, "from_the_added_atom_angstrom": 1.9, "bonds": "Si at 1.61, Rh at 1.89 Å"}], "other_minima": [{"uncorrected_energy_over_this_in_hse06_ev": 0.26, "unpaired_electrons": 3}, {"uncorrected_energy_over_this_in_hse06_ev": 0.93, "unpaired_electrons": 5}], "unpaired_electrons_tried_in_either_method": [1, 3, 5], "starts": {"HSE06": 4, "r²SCAN": 17}, "largest_force_ev_per_angstrom": 0.014, "relaxed_positions_of_atoms_that_moved_over_0.15_angstrom": {"O6": [11.32, 9.28, 8.04], "O8": [1.11, 4.12, 9.15], "O9": [3.3, 2.58, 9.24], "O10": [4.96, 6.48, 3.73], "O12": [8.46, 1.17, 6.52], "O14": [11.23, 0.38, 5.55], "O16": [8.62, 9.52, -0.12], "O18": [10.09, 5.12, 6.93], "O19": [1.55, 4.65, 3.01], "O23": [7.87, 10.31, 4.79], "O27": [7.18, 10.63, 9.38], "O34": [5.57, 1.19, 9.24], "O37": [10.44, 8.35, 1.42], "O40": [10.2, 5.0, 9.75], "O43": [-0.03, 6.76, 8.61], "O44": [8.21, 6.11, 5.38], "O51": [4.71, 4.13, 2.42], "O54": [9.68, 7.67, 6.96], "O56": [8.44, 0.72, 0.79], "O63": [6.43, 4.45, 4.36], "O64": [12.0, 5.47, 0.67], "O65": [11.06, 0.44, 8.24], "O66": [10.58, 2.6, 6.94], "O67": [8.19, 3.29, 8.02], "O68": [7.9, 5.98, 7.99], "Si77": [8.95, 2.68, 6.73], "Si86": [2.67, 3.99, 8.75], "Si90": [11.26, 7.85, 7.31], "Si95": [6.05, -0.32, 8.9], "Si97": [8.95, 6.26, 6.81], "Si101": [4.43, 1.89, 10.14], "Rh108": [-0.5, 4.94, 8.57]}}, {"charge": "−1", "unpaired_electrons": 0, "carriers": "on or beside the defect", "lowest_of_the_charges_tried_at_fermi_levels": "above 3.18 eV and below 5.30 eV", "formation_energy_in_r2scan_ev": 11.66, "correction_included_in_hse06_ev": 0.29, "bonds_of_the_added_Rh": "O at 1.96, O at 1.97, O at 1.97, O at 2.00, O at 2.20 Å", "other_minima": [{"uncorrected_energy_over_this_in_hse06_ev": 0.28, "unpaired_electrons": 2}, {"uncorrected_energy_over_this_in_hse06_ev": 0.44, "unpaired_electrons": 2}, {"uncorrected_energy_over_this_in_hse06_ev": 0.7, "unpaired_electrons": 4}], "unpaired_electrons_tried_in_either_method": [0, 2, 4], "starts": {"HSE06": 4, "r²SCAN": 20}, "largest_force_ev_per_angstrom": 0.036, "relaxed_positions_of_atoms_that_moved_over_0.15_angstrom": {"O1": [5.67, 6.34, 10.36], "O2": [6.64, -0.23, 7.33], "O4": [4.7, 6.85, 7.82], "O6": [11.17, 9.01, 8.15], "O7": [1.4, 1.04, 10.56], "O8": [1.11, 4.04, 9.27], "O9": [3.36, 2.59, 9.21], "O10": [5.02, 6.47, 3.74], "O11": [6.64, 5.22, 1.27], "O12": [8.76, 1.24, 6.68], "O14": [11.28, 0.5, 5.52], "O15": [4.91, 9.98, 8.6], "O16": [8.65, 9.58, -0.07], "O18": [9.75, 4.69, 6.82], "O19": [1.44, 4.73, 2.97], "O22": [7.64, 4.65, 10.3], "O23": [7.91, 10.52, 4.75], "O25": [1.21, 8.78, 1.79], "O27": [7.22, 10.55, 9.31], "O30": [5.97, 9.17, 3.55], "O32": [8.15, 7.2, 0.72], "O34": [5.64, 1.2, 9.28], "O35": [3.85, 4.25, 4.85], "O36": [1.09, 0.65, 3.7], "O37": [10.46, 8.38, 1.45], "O39": [0.59, 2.0, 1.59], "O40": [10.15, 4.72, 9.55], "O42": [8.44, 3.27, 5.33], "O43": [0.0, 6.47, 8.47], "O44": [8.02, 5.95, 5.38], "O49": [11.24, 2.64, 10.51], "O51": [4.63, 4.15, 2.38], "O54": [9.76, 7.35, 6.79], "O56": [8.36, 0.78, 0.68], "O57": [3.59, 8.47, 2.98], "O61": [7.17, 0.15, 2.97], "O63": [6.35, 4.29, 4.27], "O64": [12.01, 5.47, 0.5], "O65": [11.23, 0.19, 8.17], "O66": [10.7, 2.6, 7.19], "O67": [8.06, 3.24, 8.05], "O68": [7.86, 5.96, 8.03], "O71": [4.21, 1.22, -0.12], "Si75": [7.9, 4.57, 4.54], "Si76": [4.92, 4.84, 3.82], "Si77": [9.05, 2.9, 6.8], "Si79": [1.57, 5.17, 1.43], "Si82": [11.52, 1.19, 6.98], "Si86": [2.6, 3.98, 8.8], "Si90": [11.27, 7.61, 7.33], "Si92": [10.25, 10.33, 8.15], "Si94": [7.41, 4.55, 8.7], "Si95": [6.12, -0.29, 8.85], "Si96": [4.83, 8.08, 3.96], "Si97": [8.86, 6.04, 6.76], "Si101": [4.47, 1.91, 10.14], "Si102": [7.17, 6.13, 0.04], "Si103": [8.06, 11.16, 6.22], "Si104": [8.87, 8.57, 1.15], "Si105": [10.6, 4.06, 10.95], "Rh108": [-0.52, 4.59, 8.3]}}, {"charge": "−2", "unpaired_electrons": 1, "carriers": "on or beside the defect", "lowest_of_the_charges_tried_at_fermi_levels": "above 5.30 eV", "formation_energy_in_r2scan_ev": 16.2, "correction_included_in_hse06_ev": 1.39, "bonds_of_the_added_Rh": "O at 2.01, O at 2.02, O at 2.04, O at 2.18 Å", "atoms_with_most_spin": [{"atom": "Rh108", "spin": 0.91}], "other_minima": [{"uncorrected_energy_over_this_in_hse06_ev": 0.16, "unpaired_electrons": 1}, {"uncorrected_energy_over_this_in_hse06_ev": 0.27, "unpaired_electrons": 3}], "unpaired_electrons_tried_in_either_method": [1, 3], "starts": {"HSE06": 3, "r²SCAN": 16}, "largest_force_ev_per_angstrom": 0.021, "relaxed_positions_of_atoms_that_moved_over_0.15_angstrom": {"O1": [5.64, 6.43, 10.39], "O2": [6.6, -0.19, 7.43], "O3": [9.83, 4.11, 1.14], "O6": [11.09, 9.0, 8.14], "O7": [1.26, 1.18, 10.45], "O8": [1.21, 4.04, 9.24], "O9": [3.43, 2.52, 9.11], "O10": [4.94, 6.47, 3.69], "O11": [6.38, 5.33, 1.41], "O12": [8.76, 1.25, 6.77], "O13": [3.67, 5.12, 9.29], "O14": [11.26, 0.45, 5.47], "O16": [8.69, 9.58, -0.03], "O18": [9.78, 4.66, 6.73], "O19": [1.13, 4.77, 2.95], "O22": [7.45, 4.59, 10.63], "O23": [7.77, 10.61, 4.79], "O24": [3.34, 1.77, 5.8], "O26": [3.33, -0.1, 7.7], "O27": [7.19, 10.48, 9.39], "O29": [10.88, 3.61, 3.61], "O31": [1.33, 3.2, 5.03], "O32": [7.96, 7.28, 0.9], "O33": [2.36, 6.48, 1.57], "O34": [5.7, 1.2, 9.46], "O35": [3.66, 4.32, 4.78], "O36": [0.94, 0.66, 3.56], "O37": [10.39, 8.29, 1.5], "O39": [0.31, 1.96, 1.43], "O40": [9.61, 4.78, 9.79], "O41": [6.24, 4.68, 8.52], "O42": [8.24, 3.24, 5.49], "O43": [-0.02, 6.5, 8.47], "O44": [7.86, 5.92, 5.58], "O45": [2.07, 11.48, 0.77], "O48": [2.33, 10.24, 9.51], "O49": [11.06, 2.81, 10.44], "O51": [4.53, 4.05, 2.43], "O53": [8.56, 4.7, 3.33], "O54": [9.85, 7.33, 6.58], "O55": [1.89, 3.9, 0.65], "O56": [8.37, 0.77, 0.73], "O57": [3.57, 8.48, 2.91], "O59": [8.32, 9.32, 2.57], "O61": [7.05, 0.18, 2.96], "O63": [6.2, 4.29, 4.39], "O64": [11.82, 5.58, 0.44], "O65": [11.19, 0.17, 8.13], "O66": [10.76, 2.58, 7.07], "O67": [8.29, 3.26, 8.26], "O68": [8.21, 6.09, 8.25], "O72": [6.63, 2.54, 1.78], "Si73": [2.46, 0.67, 6.6], "Si75": [7.74, 4.55, 4.72], "Si76": [4.82, 4.85, 3.82], "Si77": [9.08, 2.92, 6.88], "Si79": [1.35, 5.22, 1.42], "Si80": [2.32, 0.09, 11.01], "Si81": [5.13, 5.73, 8.96], "Si83": [0.85, 2.77, 0.1], "Si85": [0.42, 4.3, 4.29], "Si86": [2.69, 3.95, 8.74], "Si87": [3.32, 10.04, 8.26], "Si88": [7.72, 1.39, 2.08], "Si90": [11.29, 7.62, 7.3], "Si91": [5.74, 3.84, 1.38], "Si92": [10.2, 10.33, 8.13], "Si94": [7.94, 4.65, 9.05], "Si95": [6.11, -0.28, 8.96], "Si97": [8.92, 6.05, 6.81], "Si99": [9.58, 3.64, 2.66], "Si100": [0.76, 0.53, 1.98], "Si101": [4.46, 1.93, 10.17], "Si102": [7.0, 6.19, 0.19], "Si103": [8.0, 11.21, 6.27], "Si104": [8.82, 8.59, 1.22], "Si105": [10.33, 4.14, 11.04], "Si106": [7.21, 10.18, 3.35], "Si107": [2.81, 3.32, 5.69], "Rh108": [-0.4, 4.55, 8.13]}}], "notes_on_the_results": {"warnings": ["HSE06 often shares a hole between two O in silica, as at five of our six sites of Al there, where spin resonance finds it on one."]}}